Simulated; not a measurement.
{"formula": "PaIrSn", "space_group": "F-43m", "property": "orbital make-up of the electronic states", "method": {"name": "r²SCAN, with Löwdin's projections of the states", "program": "our DFT code", "known_error": "In our tests on 61 crystals, our DFT code and VASP agreed within 0.05 eV on a centre and 1 point on a share nine times in ten, but another choice of orbitals often changes a share by 10 to 60% of itself, and typically moves a centre by 0.1 eV, or by 0.3 for an early metal's d and 0.7 for a metal's p."}, "notes": ["Our DFT code projects the states on free atoms' orbitals, made orthogonal by Löwdin's method, and our own script averages over energy, so counts and shares are approximate.", "A shell's centre is the mean energy of the middle 80% of its filled states, over all its element's atoms, and its marks are the means around their 10% and 90% points. Its count includes its share of the bonds, so a formally empty shell has one too.", "Energies are from the valence-band top, and states are counted down to −12 eV, or −17 for Pa 6d, Sn 5s and Sn 5p. A shell may have gaps between its marks, so its centre is a mean and needn't be a level. Weight in a distant band can pull a mark far out, and the centre too.", "In reality the 5f states of Pa are much changed by spin–orbit coupling and by correlation, which are left out, so their figures are only a rough guide.", "The shares of the highest filled and the lowest empty state are means over any states that are degenerate with them. Those within 0.3 eV can differ, since a flatter band nearby can outweigh that state.", "The rest of the states lies in shells that aren't named, such as most elements' outer s, or in no orbital, as between the atoms. Most metals' empty p shells aren't projected on, so their neighbours' counts and shares take in part of that weight.", "The d shell of Pa is wide enough to take in part of the neighbours' states, so its weight in the filled states can be too high.", "These states are calculated without spin–orbit coupling, which would split Ir 5d and Sn 5p, and could mix or swap the make-up of the band edges.", "The remaining notes are on the crystal's structure and ground state.", "Few compounds of Pa have been made, so a missing competing phase is likelier than usual.", "The ground state's two gaps alone don't show whether spin–orbit coupling has inverted the bands.", "In an intermetallic compound, boride, carbide or silicide of a transition metal, the gap in r²SCAN can be too wide as well as too narrow.", "With spin–orbit coupling a gap in r²SCAN is usually too narrow, unless the bands are inverted, so it needn't be nearer the real one than the gap without."], "values": {"filled_shells": {"Pa 6d": {"electrons_per_atom": 3.3, "centre_eV": -2.43, "lower_mark_eV": -6.3, "upper_mark_eV": -0.3}, "Pa 5f": {"electrons_per_atom": 1.4, "centre_eV": -1.57, "lower_mark_eV": -3.6, "upper_mark_eV": -0.2}, "Ir 5d": {"electrons_per_atom": 7.8, "centre_eV": -2.82, "lower_mark_eV": -4.1, "upper_mark_eV": -1.3}, "Sn 5s": {"electrons_per_atom": 1.3, "centre_eV": -7.42, "lower_mark_eV": -8.4, "upper_mark_eV": -2.4}, "Sn 5p": {"electrons_per_atom": 2.6, "centre_eV": -2.55, "lower_mark_eV": -4.6, "upper_mark_eV": -0.3}}, "shares_within_0.3_eV_of_the_valence_band_top_percent": {"Sn 5p": 30, "Pa 6d": 24, "Pa 5f": 23, "Ir 5d": 18, "the rest": 5}, "shares_within_0.3_eV_of_the_conduction_band_bottom_percent": {"Pa 5f": 85, "Sn 5p": 5, "Pa 6d": 4, "Ir 5d": 3, "the rest": 3}, "shares_of_the_highest_filled_state_percent": {"Sn 5p": 45, "Pa 5f": 35, "Ir 5d": 14, "the rest": 6}, "shares_of_the_lowest_empty_state_percent": {"Pa 5f": 87, "Sn 5s": 6, "the rest": 7}}, "structure": {"cell": {"a": 6.594}, "sites": [["Pa", "4a", 0, 0, 0], ["Ir", "4c", 0.25, 0.25, 0.25], ["Sn", "4b", 0.5, 0.5, 0.5]], "relaxed_in": "r²SCAN", "starting_structure": "a calculated one from the Alexandria database"}, "ground_state": {"method": "r²SCAN", "program": "our DFT code", "energy_above_hull_meV_per_atom": 0, "magnetic_order": "none"}, "run_times": {"this_property": ["Our DFT code, r²SCAN single point with density of states (3 atoms, 8×8×8 k-mesh, 15×15×15 k-mesh for the density of states): 14 s on 4 vCPUs (Intel Xeon)."]}}